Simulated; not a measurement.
{"formula": "TiFeRh6", "space_group": "P4/mmm", "property": "magnetic moments under pressure", "method": {"name": "r²SCAN, from cells of slightly less and more volume with the shape and atoms relaxed, at 0 K", "program": "dft", "known_error": "In our tests of r²SCAN on three strongly magnetic metals, the net moment's fall with pressure was within 12% of the measured one in two of them, but three times too small in YFe₂, and in 29 crystals whose d ln m/d ln V was 1 or more, another meta-GGA found no magnetic order in half, and typically differed by a factor of two in the rest."}, "notes": ["The remaining notes are on the crystal's structure and ground state.", "r²SCAN puts the magnetic metals Cr, Fe and Co too low in energy beside many of their compounds, so one that has been made can seem unstable, most of all where that element is among its competing phases.", "r²SCAN can give a metal moments that are too large, or that the real one lacks, and can choose the wrong order."], "values": {"log_moment_slope_with_log_volume": 0.68, "hydrostatic_bulk_modulus_GPa": 248}, "structure": {"cell": {"a": 5.371, "c": 3.803}, "sites": [["Ti", "1a", 0, 0, 0], ["Fe", "1c", 0.5, 0.5, 0], ["Rh", "2f", 0, 0.5, 0], ["Rh", "4k", 0.2528, 0.2528, 0.5]], "relaxed_in": "r²SCAN", "starting_structure": "a calculated one from the Alexandria database"}, "ground_state": {"method": "r²SCAN", "program": "dft", "energy_above_hull_meV_per_atom": 17, "magnetic_order": "antiferromagnetic"}, "notes_on_the_results": {"notes": ["With 2% less and more volume (steps of 0.02 in ln V), and the shape and atoms relaxed, in the same magnetic order, the pressure changes by +5.20 and −4.72 GPa, which is a bulk modulus of 248 GPa. Each 1% of volume changes a by 0.34% and c by 0.32%.", "The integral of the spin density's size, which is 0.58 μB per atom, changes by −1.36% when squeezed and by +1.36% when stretched, so d ln m/d ln V is 0.68."]}, "run_times": {"this_property": ["r²SCAN relaxation in a fixed cell, 6 runs (16 atoms, 420 k-points, spin-polarised): from 36 s (1 step) to 62 s (3 steps) on 16 vCPUs (AMD EPYC), summing to 4.9 min."]}}